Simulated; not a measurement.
{"material": "PbTiO₃/LaGaO₃ on LaGaO₃(001)", "family": "junctions of perovskite oxides", "design": {"substrate": "LaGaO3", "face": "001", "first": "PbTiO3", "second": "LaGaO3"}, "junction": "PbTiO₃/LaGaO₃ on LaGaO₃(001)", "structure": "perovskite", "substrate": "LaGaO₃", "face": "(001)", "method": {"program": "dft", "version": "0.2.0 for most permittivities and relaxations of superlattices", "settings": "PAW at 520 eV. Each layer is relaxed in r²SCAN as a strained bulk crystal. Its band edges are those of a dielectric-dependent hybrid, which is PBE0 with its share of exact exchange set once to the inverse of the layer's electronic permittivity in r²SCAN. r²SCAN adds the shifts from a finer k-mesh and from spin–orbit coupling. The potentials at the atoms of an r²SCAN superlattice line up the two layers, whose middles are held while the interfaces relax, and the barriers are the mean of its two interfaces'."}, "check_against_measurements": {"summary": "The barrier for holes was compared with five measured junctions (Schafranek et al., 2011; Treske et al., 2015; Baniecki et al., 2017; Kim et al., 2019; Hoffmann et al., 2026), which are too few for a verdict. Two of the five are photoemission values that their authors think 0.3 and 0.4 eV too small, and two more junctions were left out since laboratories disagree. Its mean error was 0.58 eV in a value, more than the measured values' mean size of 0.34 eV, and 0.43 eV in a change between two junctions, which beats predicting no change (0.73 eV) only through one of the five. Two barriers calculated as 1.1 eV were measured as 0.16 and 0.30 eV, and one calculated as −0.54 eV as 0.15 eV. HSE06, which hadn't been chosen beforehand, did better on the same five, with 0.37 eV in a value and 0.16 eV in a change. The barrier for electrons did worse than predicting no change, with a mean error of 1.2 eV on six junctions, whose values were derived from valence offsets and gaps, or from tunnelling fits that their authors call underestimates (Kim et al., 2017 and 2019; Cho et al., 2021). Alloys and the gaps are unchecked.", "properties": {"barrier for holes": {"bar": "missed, with too few cases, an error in a change of 0.43 eV, against a bar of 0.35 and 0.73 for predicting no change, and an error in a value of 0.58 eV, against a bar of 0.17", "least_change_taken_as_resolved": "0.75 eV"}}, "failed": {"barrier for electrons": "an error in a change of 0.83 eV, against a bar of 0.13 and 0.27 for predicting no change"}}, "warnings": "An alloy is one small ordered cell, the interfaces are undoped, and the atoms don't vibrate. Whether a layer could be grown, or would relax its strain, separate or take another structure, is untested. Each bulk layer keeps a centre of inversion, so a ferroelectric is calculated unpolarised. The superlattice's free planes can polarise. In five junctions with a titanate, barring their moves in the plane changed the r²SCAN line-up by up to 0.05 eV. Relaxed in the DFT code's r²SCAN, eleven alloys' lattice constants lay from 0.1% below to 0.8% above the interpolated ones, so an alloy's strains can be out by that much. Two B cations in equal amounts are in rock-salt order, whose gap may be far from a random alloy's. The layers share an AO plane at one interface and a BO₂ plane at the other, and the barriers are the mean of the two. Those planes leave no charge even where the cations' valences differ, so any electron gas is left out.", "definitions": "The barrier for electrons is the second layer's conduction edge less the first's, and that for holes is the first's valence edge less the second's. Of the four methods, the last is the result, and the only one that the check against measurements speaks of. The substrate only sets the lattice in the plane. Strain is positive under tension, against a lattice that in an alloy is interpolated linearly between calculated ones.", "barriers_from_the_first_layer_into_the_second_eV": {"r²SCAN": {"electrons": 2.087, "holes": 0.534}, "HSE06": {"electrons": 1.941, "holes": 0.902}, "dielectric-dependent hybrid": {"electrons": 2.191, "holes": 1.217}, "that hybrid with spin–orbit coupling": {"electrons": 2.23, "holes": 1.209}}, "calculated_alignment": "straddling (type I)", "layers": [{"material": "PbTiO₃", "is_an_ordered_model_of_an_alloy": false, "strains_along_the_cell_vectors_in_the_plane_percent": [-0.99, -0.99], "principal_strains_in_the_plane_percent": [-0.99, -0.99], "strain_along_the_growth_percent": 1.0, "mean_bonds_A": {"Ti–O": 1.965}, "mean_B_O_B_angles_degrees": {"in the plane": 170.5, "across the plane": 179.8}, "electronic_permittivity_r2scan": 7.59, "share_of_exact_exchange": 0.132, "orbitals_of_the_edges_r2scan": {"valence": {"O 2p": 0.726, "Pb 6s": 0.271}, "conduction": {"Ti 3d": 0.999}}, "gap_eV": {"r²SCAN": 1.781, "HSE06": 2.591, "dielectric-dependent hybrid": 2.414, "that hybrid with spin–orbit coupling": 2.383}, "structure_before_relaxing_A": {"symbols": ["O", "O", "O", "O", "O", "O", "O", "O", "O", "O", "O", "O", "Ti", "Ti", "Ti", "Ti", "Pb", "Pb", "Pb", "Pb"], "cell": [[5.509, 0.0, 0.0], [0.0, 5.509, 0.0], [0.0, 0.0, 7.916043]], "positions": [[1.239525, 1.514975, -0.197893], [3.994025, 1.239525, 0.197893], [1.514975, 4.269475, -0.197893], [4.269475, 3.994025, 0.197893], [0.275461, 0.0, 1.979011], [2.479039, 2.7545, 1.979011], [1.514975, 1.239525, 4.155915], [4.269475, 1.514975, 3.760128], [1.239525, 3.994025, 4.155915], [3.994025, 4.269475, 3.760128], [-0.275461, 0.0, 5.937032], [3.029961, 2.7545, 5.937032], [0.0, 0.0, 0.0], [2.7545, 2.7545, 0.0], [0.0, 0.0, 3.958022], [2.7545, 2.7545, 3.958022], [2.7545, 0.0, 1.979011], [0.0, 2.7545, 1.979011], [2.7545, 0.0, 5.937032], [0.0, 2.7545, 5.937032]]}, "structure_after_relaxing_A": {"symbols": ["O", "O", "O", "O", "O", "O", "O", "O", "O", "O", "O", "O", "Ti", "Ti", "Ti", "Ti", "Pb", "Pb", "Pb", "Pb"], "cell": [[5.509, 0.0, 0.0], [0.0, 5.509, 0.0], [0.0, -0.000419, 7.947715]], "positions": [[1.263202, 1.490924, 7.945887], [4.017702, 1.263158, 0.001828], [1.491298, 4.245424, 7.945887], [4.245798, 4.017658, 0.001828], [0.003032, -0.000105, 1.986929], [2.751468, 2.754395, 1.986929], [1.491298, 1.262948, 3.975686], [4.245798, 1.491133, 3.972029], [1.263202, 4.017448, 3.975686], [4.017702, 4.245633, 3.972029], [5.505968, -0.000314, 5.960786], [2.757532, 2.754186, 5.960786], [-0.0, 0.0, -0.0], [2.7545, 2.7545, -0.0], [-0.0, -0.000209, 3.973857], [2.7545, 2.754291, 3.973857], [2.75448, -0.000105, 1.986929], [2e-05, 2.754395, 1.986929], [2.75452, -0.000314, 5.960786], [-2e-05, 2.754186, 5.960786]]}}, {"material": "LaGaO₃", "is_an_ordered_model_of_an_alloy": false, "strains_along_the_cell_vectors_in_the_plane_percent": [0.0, 0.0], "principal_strains_in_the_plane_percent": [0.0, 0.0], "strain_along_the_growth_percent": -0.03, "mean_bonds_A": {"Ga–O": 1.98}, "mean_B_O_B_angles_degrees": {"in the plane": 159.9, "across the plane": 157.8}, "electronic_permittivity_r2scan": 4.63, "share_of_exact_exchange": 0.216, "orbitals_of_the_edges_r2scan": {"valence": {"O 2p": 0.931, "La 5p": 0.015, "La 5d": 0.041, "La 4f": 0.008}, "conduction": {"O 2s": 0.252, "O 2p": 0.09, "Ga 4s": 0.513, "La 5s": 0.013, "La 6s": 0.073, "La 5d": 0.049, "La 4f": 0.009}}, "gap_eV": {"r²SCAN": 4.402, "HSE06": 5.435, "dielectric-dependent hybrid": 5.822, "that hybrid with spin–orbit coupling": 5.822}, "structure_before_relaxing_A": {"symbols": ["O", "O", "O", "O", "O", "O", "O", "O", "O", "O", "O", "O", "Ga", "Ga", "Ga", "Ga", "La", "La", "La", "La"], "cell": [[5.509, 0.0, 0.0], [0.0, 5.509, 0.0], [0.0, 0.0, 7.79]], "positions": [[1.239525, 1.514975, -0.194773], [3.994025, 1.239525, 0.194773], [1.514975, 4.269475, -0.194773], [4.269475, 3.994025, 0.194773], [0.275418, 0.0, 1.9475], [2.479082, 2.7545, 1.9475], [1.239525, 1.514975, 4.089773], [3.994025, 1.239525, 3.700227], [1.514975, 4.269475, 4.089773], [4.269475, 3.994025, 3.700227], [-0.275418, 0.0, 5.8425], [3.029918, 2.7545, 5.8425], [0.0, 0.0, 0.0], [2.7545, 2.7545, 0.0], [0.0, 0.0, 3.895], [2.7545, 2.7545, 3.895], [2.7545, 0.0, 1.9475], [0.0, 2.7545, 1.9475], [2.7545, 0.0, 5.8425], [0.0, 2.7545, 5.8425]]}, "structure_after_relaxing_A": {"symbols": ["O", "O", "O", "O", "O", "O", "O", "O", "O", "O", "O", "O", "Ga", "Ga", "Ga", "Ga", "La", "La", "La", "La"], "cell": [[5.509, 0.0, 0.0], [0.0, 5.509, 0.0], [0.0, 0.0, 7.788001]], "positions": [[1.243878, 1.513764, 7.500747], [3.998378, 1.240736, 0.287254], [1.510622, 4.268264, 7.500747], [4.265122, 3.995236, 0.287254], [0.379071, 0.049131, 1.947], [2.375429, 2.803631, 1.947], [1.243878, 1.513764, 4.181254], [3.998378, 1.240736, 3.606747], [1.510622, 4.268264, 4.181254], [4.265122, 3.995236, 3.606747], [5.129929, -0.049131, 5.841001], [3.133571, 2.705369, 5.841001], [0.0, 0.0, 0.0], [2.7545, 2.7545, 0.0], [0.0, 0.0, 3.894], [2.7545, 2.7545, 3.894], [2.785178, -0.117727, 1.947], [-0.030678, 2.636773, 1.947], [2.723822, 0.117727, 5.841001], [0.030678, 2.872227, 5.841001]]}}], "superlattice": {"thicknesses_A": {"LaGaO₃": 21.4, "PbTiO₃": 25.8}, "atoms_held": [1, 3, 6, 8, 11, 14, 17, 20, 23, 26, 29, 31, 34, 36, 39, 42, 45, 48, 51, 53, 56, 59, 63, 66, 70, 73, 76, 79, 82, 85, 89, 92, 95, 98, 102, 105, 108, 111, 115, 118], "structure_before_relaxing_A": {"symbols": ["O", "O", "O", "O", "O", "O", "O", "O", "O", "O", "O", "O", "O", "O", "O", "O", "O", "O", "O", "O", "O", "O", "O", "O", "O", "O", "O", "O", "O", "O", "O", "O", "O", "Ga", "Ga", "Ga", "Ga", "Ga", "Ga", "Ga", "Ga", "Ga", "Ga", "Ga", "La", "La", "La", "La", "La", "La", "La", "La", "La", "La", "La", "O", "O", "O", "O", "O", "O", "O", "O", "O", "O", "O", "O", "O", "O", "O", "O", "O", "O", "O", "O", "O", "O", "O", "O", "O", "O", "O", "O", "O", "O", "O", "O", "O", "O", "O", "O", "O", "O", "O", "Ti", "Ti", "Ti", "Ti", "Ti", "Ti", "Ti", "Ti", "Ti", "Ti", "Ti", "Ti", "Ti", "Pb", "Pb", "Pb", "Pb", "Pb", "Pb", "Pb", "Pb", "Pb", "Pb", "Pb", "Pb", "Pb"], "cell": [[5.509, 0.0, 0.0], [0.0, 5.509, 0.0], [0.0, -0.001362, 47.247077]], "positions": [[1.243878, 1.512402, 46.959823], [1.243878, 1.513764, 7.500747], [1.243878, 1.513764, 15.288748], [3.998378, 1.240736, 8.075255], [3.998378, 1.240736, 15.863256], [1.510622, 4.266902, 46.959823], [1.510622, 4.268264, 7.500747], [1.510622, 4.268264, 15.288748], [4.265122, 3.995236, 8.075255], [4.265122, 3.995236, 15.863256], [0.379071, 0.049131, 1.947], [0.379071, 0.049131, 9.735001], [0.379071, 0.049131, 17.523002], [2.375429, 2.803631, 1.947], [2.375429, 2.803631, 9.735001], [2.375429, 2.803631, 17.523002], [1.243878, 1.513764, 4.181254], [1.243878, 1.513764, 11.969255], [1.243878, 1.513764, 19.757256], [3.998378, 1.240736, 3.606747], [3.998378, 1.240736, 11.394748], [3.998378, 1.240736, 19.182749], [1.510622, 4.268264, 4.181254], [1.510622, 4.268264, 11.969255], [1.510622, 4.268264, 19.757256], [4.265122, 3.995236, 3.606747], [4.265122, 3.995236, 11.394748], [4.265122, 3.995236, 19.182749], [5.129929, 5.459869, 5.841001], [5.129929, 5.459869, 13.629002], [3.133571, 2.705369, 5.841001], [3.133571, 2.705369, 13.629002], [3.133571, 2.705369, 21.417003], [0.0, 0.0, 0.0], [0.0, 0.0, 7.788001], [0.0, 0.0, 15.576002], [2.7545, 2.7545, 7.788001], [2.7545, 2.7545, 15.576002], [0.0, 0.0, 3.894], [0.0, 0.0, 11.682001], [0.0, 0.0, 19.470002], [2.7545, 2.7545, 3.894], [2.7545, 2.7545, 11.682001], [2.7545, 2.7545, 19.470002], [2.785178, 5.391273, 1.947], [2.785178, 5.391273, 9.735001], [2.785178, 5.391273, 17.523002], [5.478322, 2.636773, 1.947], [5.478322, 2.636773, 9.735001], [5.478322, 2.636773, 17.523002], [2.723822, 0.117727, 5.841001], [2.723822, 0.117727, 13.629002], [0.030678, 2.872227, 5.841001], [0.030678, 2.872227, 13.629002], [0.030678, 2.872227, 21.417003], [1.263202, 1.491238, 23.402104], [1.263202, 1.490819, 31.349819], [1.263202, 1.4904, 39.297534], [4.017702, 1.263053, 23.40576], [4.017702, 1.262634, 31.353475], [4.017702, 1.262215, 39.30119], [4.017702, 1.263158, 0.001828], [1.491298, 4.245738, 23.402104], [1.491298, 4.245319, 31.349819], [1.491298, 4.2449, 39.297534], [4.245798, 4.017553, 23.40576], [4.245798, 4.017134, 31.353475], [4.245798, 4.016715, 39.30119], [4.245798, 4.017658, 0.001828], [0.003032, -0.00021, 25.390861], [0.003032, -0.000629, 33.338576], [0.003032, -0.001048, 41.286291], [2.751468, 2.75429, 25.390861], [2.751468, 2.753871, 33.338576], [2.751468, 2.753452, 41.286291], [1.491298, 1.262843, 27.379618], [1.491298, 1.262424, 35.327333], [1.491298, 1.262005, 43.275048], [4.245798, 1.491028, 27.375961], [4.245798, 1.490609, 35.323676], [4.245798, 1.49019, 43.271391], [1.263202, 4.017343, 27.379618], [1.263202, 4.016924, 35.327333], [1.263202, 4.016505, 43.275048], [4.017702, 4.245528, 27.375961], [4.017702, 4.245109, 35.323676], [4.017702, 4.24469, 43.271391], [5.505968, 0.0, 21.417003], [5.505968, -0.000419, 29.364718], [5.505968, -0.000838, 37.312433], [5.505968, -0.001257, 45.260148], [2.757532, 2.754081, 29.364718], [2.757532, 2.753662, 37.312433], [2.757532, 2.753243, 45.260148], [0.0, -0.000105, 23.403932], [0.0, -0.000524, 31.351647], [0.0, -0.000943, 39.299362], [2.7545, 2.754395, 23.403932], [2.7545, 2.753976, 31.351647], [2.7545, 2.753557, 39.299362], [2.7545, 2.7545, 0.0], [0.0, -0.000314, 27.377789], [0.0, -0.000733, 35.325504], [0.0, -0.001152, 43.273219], [2.7545, 2.754186, 27.377789], [2.7545, 2.753767, 35.325504], [2.7545, 2.753348, 43.273219], [2.75448, -0.00021, 25.390861], [2.75448, -0.000629, 33.338576], [2.75448, -0.001048, 41.286291], [2e-05, 2.75429, 25.390861], [2e-05, 2.753871, 33.338576], [2e-05, 2.753452, 41.286291], [2.75452, 0.0, 21.417003], [2.75452, -0.000419, 29.364718], [2.75452, -0.000838, 37.312433], [2.75452, -0.001257, 45.260148], [5.50898, 2.754081, 29.364718], [5.50898, 2.753662, 37.312433], [5.50898, 2.753243, 45.260148]]}, "structure_after_relaxing_A": {"symbols": ["O", "O", "O", "O", "O", "O", "O", "O", "O", "O", "O", "O", "O", "O", "O", "O", "O", "O", "O", "O", "O", "O", "O", "O", "O", "O", "O", "O", "O", "O", "O", "O", "O", "Ga", "Ga", "Ga", "Ga", "Ga", "Ga", "Ga", "Ga", "Ga", "Ga", "Ga", "La", "La", "La", "La", "La", "La", "La", "La", "La", "La", "La", "O", "O", "O", "O", "O", "O", "O", "O", "O", "O", "O", "O", "O", "O", "O", "O", "O", "O", "O", "O", "O", "O", "O", "O", "O", "O", "O", "O", "O", "O", "O", "O", "O", "O", "O", "O", "O", "O", "O", "Ti", "Ti", "Ti", "Ti", "Ti", "Ti", "Ti", "Ti", "Ti", "Ti", "Ti", "Ti", "Ti", "Pb", "Pb", "Pb", "Pb", "Pb", "Pb", "Pb", "Pb", "Pb", "Pb", "Pb", "Pb", "Pb"], "cell": [[5.509, 0.0, 0.0], [0.0, 5.509, 0.0], [0.0, -0.001362, 47.247077]], "positions": [[1.341237, 1.425773, 47.16529], [1.243878, 1.513764, 7.500747], [1.232945, 1.521227, 15.288964], [3.998378, 1.240736, 8.075255], [3.983557, 1.224338, 15.855129], [1.459382, 4.175956, 47.155465], [1.510622, 4.268264, 7.500747], [1.517504, 4.275103, 15.298081], [4.265122, 3.995236, 8.075255], [4.270972, 3.985955, 15.859926], [0.332692, 0.030486, 1.970396], [0.379071, 0.049131, 9.735001], [0.35651, 0.052443, 17.513981], [2.44161, 2.777173, 1.958307], [2.375429, 2.803631, 9.735001], [2.400645, 2.787324, 17.51179], [1.224734, 1.538872, 4.165178], [1.243878, 1.513764, 11.969255], [1.193499, 1.541698, 19.704309], [3.975228, 1.224523, 3.627992], [3.998378, 1.240736, 11.394748], [3.995351, 1.239305, 19.212635], [1.533109, 4.288058, 4.161113], [1.510622, 4.268264, 11.969255], [1.469749, 4.226904, 19.666911], [4.282888, 3.974318, 3.6288], [4.265122, 3.995236, 11.394748], [4.27113, 3.971093, 19.231364], [5.137191, 5.458334, 5.842636], [5.129929, 5.459869, 13.629002], [3.128739, 2.704811, 5.848776], [3.133571, 2.705369, 13.629002], [3.029439, 2.72812, 21.450986], [-0.003992, -0.045731, -0.005087], [0.0, 0.0, 7.788001], [-0.006443, -0.00011, 15.572523], [2.7545, 2.7545, 7.788001], [2.758528, 2.749749, 15.572628], [-0.010466, 0.0062, 3.896987], [0.0, -0.0, 11.682001], [-0.000788, -0.005176, 19.460934], [2.765255, 2.759028, 3.910738], [2.7545, 2.7545, 11.682001], [2.734678, 2.741808, 19.461543], [2.760748, 5.417334, 1.941463], [2.785178, 5.391273, 9.735001], [2.775737, 5.38305, 17.528659], [5.494473, 2.667006, 1.946518], [5.478322, 2.636773, 9.735001], [5.487695, 2.637973, 17.524835], [2.72424, 0.123483, 5.840484], [2.723822, 0.117727, 13.629002], [0.031391, 2.879528, 5.841864], [0.030678, 2.872227, 13.629002], [0.005058, 2.867717, 21.381159], [1.293935, 1.425038, 23.208933], [1.263202, 1.490819, 31.349819], [1.284886, 1.518109, 39.268455], [4.078076, 1.301516, 23.504949], [4.017702, 1.262634, 31.353475], [4.069992, 1.351397, 39.334005], [4.093054, 1.341598, 0.272722], [1.378955, 4.10124, 23.231865], [1.491298, 4.245319, 31.349819], [1.495225, 4.277306, 39.274737], [4.213645, 4.016639, 23.498995], [4.245798, 4.017134, 31.353475], [4.213674, 4.095617, 39.322799], [4.172018, 4.069369, 0.288437], [0.126754, -0.074779, 25.385208], [0.003032, -0.000629, 33.338576], [0.094154, 0.074823, 41.287297], [2.627401, 2.67586, 25.38345], [2.751468, 2.753871, 33.338576], [2.692621, 2.82686, 41.29545], [1.458912, 1.253416, 27.423126], [1.491298, 1.262424, 35.327333], [1.402613, 1.406012, 43.362932], [4.16601, 1.361471, 27.316804], [4.245798, 1.490609, 35.323676], [4.201336, 1.475804, 43.207722], [1.298154, 4.009751, 27.426925], [1.263202, 4.016924, 35.327333], [1.382475, 4.166464, 43.368151], [4.090086, 4.123957, 27.319653], [4.017702, 4.245109, 35.323676], [4.087132, 4.213314, 43.214701], [5.288408, -0.061351, 21.457174], [5.468609, -0.054222, 29.366202], [5.505968, -0.000838, 37.312433], [5.368238, 0.069129, 45.258832], [2.793549, 2.699181, 29.365238], [2.757532, 2.753662, 37.312433], [2.928063, 2.797261, 45.275903], [-0.025358, 0.09671, 23.371962], [0.0, -0.000524, 31.351647], [-0.006263, -0.081175, 39.315379], [2.776501, 2.84726, 23.375196], [2.7545, 2.753976, 31.351647], [2.733337, 2.677563, 39.290882], [2.718327, 2.707585, -0.029302], [0.018032, 0.093222, 27.364838], [0.0, -0.000733, 35.325504], [-0.037256, -0.105436, 43.326065], [2.747173, 2.850684, 27.369717], [2.7545, 2.753767, 35.325504], [2.752307, 2.652153, 43.261631], [2.759366, 0.190314, 25.412545], [2.75448, -0.000629, 33.338576], [2.694762, -0.181068, 41.287603], [0.019666, 2.934885, 25.395732], [2e-05, 2.753871, 33.338576], [-0.029835, 2.561752, 41.282312], [2.703773, 0.09326, 21.324114], [2.772005, 0.117743, 29.372551], [2.75452, -0.000838, 37.312433], [2.687554, -0.169193, 45.261553], [5.501306, 2.873379, 29.375435], [5.50898, 2.753662, 37.312433], [5.484639, 2.577249, 45.249001]]}}, "run_times": ["r²SCAN relaxation of a strained layer in the DFT code, 2 runs (20 atoms): 21 to 27 s each on 16 vCPUs (AMD EPYC).", "r²SCAN bands and permittivity of a strained layer in the DFT code (20 atoms): 60 s on 16 vCPUs (AMD EPYC).", "r²SCAN, HSE06, dielectric-dependent hybrid and spin–orbit levels of a strained layer in the DFT code, 2 runs (20 atoms): 123 to 319 s each on 16 vCPUs (AMD EPYC, Intel Xeon).", "r²SCAN relaxation of a strained layer in the DFT code, 2 runs (20 atoms): 37 s each on 16 vCPUs (AMD EPYC).", "r²SCAN bands and permittivity of a strained layer in the DFT code (20 atoms): 237 s on 16 vCPUs (AMD EPYC).", "r²SCAN relaxation of the superlattice (120 atoms): 321 s on 16 vCPUs (AMD EPYC)."]}